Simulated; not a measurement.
{"material": "amorphous SiO₂/largely crystalline HfO₂ with an oxide layer of 75% Sc and 25% Ta", "family": "dipole layers between amorphous silica and largely crystalline hafnia", "design": {"dopant": "Ta", "codopant": "Sc", "share": 75}, "added_cations_1e14_per_cm2": {"Sc": 5.44, "Ta": 1.81}, "method": "Learned potentials made this structure. NEP89 quenched the two films, and PET-MAD relaxed them, and then, with every mass set to 25 u, melted the middle of the stack at 5000 K, held it at 3200 K for 4.5 ps, cooled it to 1400 K in 9 ps and then to 100 K, and relaxed it. r²SCAN at 500 eV (PAW, Γ point, dipole correction) then relaxed it for up to 12 steps, towards 0.12 eV/Å. Atoms tagged 0 stayed where the potentials put them, and those tagged 2 moved as one body. The undoped stacks' and crystalline oxides' values were calculated beforehand in the DFT code, with the same PAW files. A threshold shift is the vacuum step of a blank, which is the same stack with a layer of HfO₂, less this stack's.", "check_against_measurements": "This method missed its check: for six elements, differences between mean shifts were 0.32 V off, where 0.25 was allowed and predicting no change gives 0.44. That supports a large change's direction, and not its size. The other quantities are unchecked. Measured with Sc alone, in other stacks: −0.05 V for a whole film of its oxide, with fixed charge taken out (Adachi et al., ECS Transactions 11(4), 157, 2007).", "limits": "There is no silicon channel, gate metal or fixed charge, and the layer was put at the interface by hand. The potentials have no explicit long-range electrostatics. PET-MAD's energies favour large dipoles more than r²SCAN's do, so it probably exaggerates differences between layers. The slab's free faces can set its gap. The melt's height is fixed by an assumed volume for each oxide, which the added thickness mostly repeats.", "note": "This is one small glass. Its step scatters from glass to glass by 0.6 to 1.2 V, depending on the layer, so only the mean of many is a prediction. A state's shares are as the DFT code divides it among the atoms, and another division would give other shares.", "zero_of_the_shifts": "The blank only adds HfO₂ to HfO₂, which should shift nothing, yet its vacuum step lies 0.26 ± 0.05 V from that of the stack with no layer, for an unknown cause. So the zero of these shifts is unsure by about that much, and those from the blank were mostly more negative than the measured ones. This layer's mean shift is negative from the blank and positive from the stack with no layer, so the calculation doesn't show which way it moves a threshold.", "threshold_shift_of_all_cells_V": {"mean": -0.131, "standard_error": 0.081, "cells": 126, "mean_from_the_stack_with_no_layer": 0.129}, "r2SCAN": {"vacuum_step_hafnia_less_silica_eV": -1.677, "slab_gap_eV": 3.913, "highest_filled_state_shares": {"O": 0.96, "Si": 0.03, "Hf": 0.0, "Sc": 0.01, "Ta": 0.0}, "lowest_empty_state_shares": {"O": 0.5, "Si": 0.0, "Hf": 0.46, "Sc": 0.02, "Ta": 0.01}, "threshold_shift_V": 0.055, "largest_force_left_eV_per_angstrom": 0.062, "dopants": {"Sc": {"effective_coordination_number": 4.84, "oxygen_bond_angstrom": 2.066, "share_of_its_oxygens_on_Si": 0.56, "share_of_its_oxygens_on_Hf": 0.59}, "Ta": {"effective_coordination_number": 5.51, "oxygen_bond_angstrom": 1.963, "share_of_its_oxygens_on_Si": 0.36, "share_of_its_oxygens_on_Hf": 0.45}}, "Si_O_Si_bridges": 38, "oxygens_on_one_Si": 20, "O_O_bonds": 0}, "structure_from_the_learned_potentials": {"cell_angstrom": [10.5, 10.5, 29.0], "elements": "O Si O Si O O O Si Si Si Si O O O O O O O Si O O O O O O O O Si Si O O O Si Si Si Si O O O O O Si O Si Si O O Si O O O Si Si Si O O Si O O O O O O O O O O Si Si O O Si O O O O Hf O Hf O Hf O O O O O O O Hf O O O O Hf O Hf Hf Hf Hf Hf O O O O O O O O Hf Hf O O O O O O O O Hf Hf O O Hf O Hf O O Hf O Hf O Hf O O Hf O Hf O Hf Hf O Hf O O O O O Sc Sc O O O O O O Sc Sc O Sc O Ta Sc O O Ta O", "tags": "1110001101110111100011001101110100101100111100011110000000010000010000011221121111111212211212212211222212111121112221121222222221121121221211221111111111111111111111", "positions_angstrom": [[9.495, 4.474, 14.786], [3.718, 1.142, 12.109], [5.227, 1.724, 12.144], [8.991, 2.382, 6.433], [5.299, 9.043, 7.332], [9.316, 6.219, 5.347], [0.876, 2.765, 15.701], [5.771, 3.123, 12.775], [4.609, 7.704, 7.915], [0.368, 4.637, 10.573], [4.541, 3.652, 15.659], [1.94, 9.8, 9.966], [9.418, 9.768, 7.694], [10.267, 3.207, 11.066], [5.583, 4.276, 11.66], [1.258, 8.254, 12.121], [4.439, 5.045, 9.567], [3.86, 3.095, 8.22], [1.38, 1.75, 6.792], [6.755, 5.609, 5.339], [10.408, 4.518, 17.619], [4.624, 7.809, 9.516], [10.026, 8.776, 5.346], [5.055, 3.831, 6.08], [5.467, 8.431, 14.872], [6.221, 2.921, 9.465], [8.08, 2.36, 7.787], [5.849, 4.392, 10.076], [0.233, 6.993, 12.7], [9.292, 7.652, 12.443], [10.437, 7.407, 7.544], [8.254, 1.5, 10.314], [5.292, 5.45, 6.013], [2.692, 6.386, 6.364], [2.562, 0.709, 9.445], [8.342, 5.941, 8.972], [7.057, 5.432, 9.817], [9.737, 5.441, 9.676], [0.071, 2.704, 6.705], [8.96, 0.892, 5.728], [1.83, 4.419, 9.786], [9.941, 2.896, 14.979], [0.61, 5.653, 11.863], [0.77, 9.333, 10.966], [9.948, 10.167, 6.196], [8.339, 5.241, 7.532], [8.464, 3.611, 5.514], [7.292, 1.752, 9.052], [0.209, 0.252, 11.537], [0.375, 6.808, 14.335], [4.82, 3.509, 14.049], [4.161, 2.634, 6.698], [5.199, 0.071, 7.847], [8.218, 5.172, 5.913], [0.951, 0.298, 6.194], [2.693, 2.35, 6.026], [10.4, 7.28, 5.914], [2.547, 5.174, 7.457], [3.906, 0.121, 8.825], [10.206, 8.628, 9.996], [8.208, 7.57, 8.813], [5.4, 6.366, 7.38], [3.919, 6.022, 5.33], [6.625, 0.3, 8.554], [1.715, 1.569, 8.355], [2.945, 1.583, 10.752], [4.995, 1.237, 6.721], [9.597, 8.398, 8.544], [3.162, 4.442, 8.785], [3.12, 7.67, 7.258], [1.366, 6.71, 5.512], [5.673, 7.273, 13.699], [8.309, 0.261, 12.71], [1.816, 9.793, 23.666], [1.817, 6.296, 23.67], [9.048, 8.608, 15.232], [4.3, 4.446, 19.45], [1.814, 2.793, 23.667], [5.488, 9.597, 16.605], [7.854, 5.577, 16.499], [4.535, 1.284, 19.513], [0.935, 1.39, 17.982], [2.371, 7.953, 18.962], [1.004, 6.895, 16.988], [6.909, 8.425, 17.679], [4.221, 4.546, 21.657], [3.395, 2.696, 16.306], [9.471, 4.551, 21.656], [2.967, 8.044, 23.242], [5.478, 4.917, 17.991], [4.558, 7.834, 17.563], [9.474, 8.043, 21.657], [6.492, 8.107, 12.513], [2.963, 1.044, 23.239], [6.742, 1.046, 21.853], [9.858, 5.852, 16.271], [0.381, 9.794, 22.137], [5.632, 6.295, 22.141], [4.185, 8.072, 19.603], [0.378, 7.951, 18.954], [9.468, 1.05, 21.654], [1.496, 4.546, 21.852], [9.507, 9.798, 23.605], [9.505, 2.798, 23.607], [0.16, 6.214, 19.955], [9.509, 6.295, 23.612], [3.184, 2.637, 19.114], [0.035, 9.326, 17.272], [10.05, 1.117, 19.292], [6.872, 6.318, 18.086], [6.746, 4.547, 21.851], [5.537, 0.851, 17.809], [8.485, 2.699, 18.726], [8.517, 0.258, 18.175], [4.217, 1.045, 21.657], [7.068, 6.295, 23.67], [4.258, 9.796, 23.614], [2.88, 1.567, 13.388], [3.076, 6.526, 16.938], [8.213, 1.046, 23.238], [0.263, 2.907, 20.036], [4.258, 6.293, 23.61], [8.217, 8.044, 23.241], [1.501, 8.045, 21.851], [2.964, 4.543, 23.241], [7.065, 2.797, 23.668], [6.748, 8.044, 21.853], [5.628, 2.796, 22.14], [7.067, 9.794, 23.667], [7.388, 1.845, 17.254], [0.194, 9.746, 19.956], [5.629, 9.794, 22.142], [5.195, 6.392, 19.98], [5.038, 9.808, 19.94], [0.378, 2.796, 22.138], [3.955, 10.43, 15.556], [8.215, 4.546, 23.24], [1.492, 1.045, 21.85], [9.51, 4.487, 19.508], [0.38, 6.296, 22.141], [5.603, 2.821, 20.01], [3.383, 9.133, 14.12], [4.223, 8.051, 21.66], [4.255, 2.795, 23.609], [7.24, 10.414, 16.06], [6.081, 3.211, 16.176], [2.729, 5.083, 18.372], [1.684, 3.179, 17.708], [2.289, 1.34, 15.182], [2.726, 7.789, 15.383], [3.973, 5.177, 15.82], [7.853, 5.524, 19.499], [4.18, 7.382, 12.979], [1.579, 9.976, 14.538], [6.417, 5.967, 14.164], [0.754, 8.484, 15.518], [7.344, 4.325, 14.856], [3.922, 9.982, 12.189], [8.19, 8.949, 13.327], [10.068, 2.161, 13.568], [9.403, 1.56, 11.873], [4.842, 8.376, 11.302], [8.649, 2.377, 15.831], [9.111, 7.365, 17.82], [8.609, 9.178, 17.012], [7.306, 3.105, 13.247]]}, "structure_after_r2SCAN": {"cell_angstrom": [10.5, 10.5, 29.0], "elements": "O Si O Si O O O Si Si Si Si O O O O O O O Si O O O O O O O O Si Si O O O Si Si Si Si O O O O O Si O Si Si O O Si O O O Si Si Si O O Si O O O O O O O O O O Si Si O O Si O O O O Hf O Hf O Hf O O O O O O O Hf O O O O Hf O Hf Hf Hf Hf Hf O O O O O O O O Hf Hf O O O O O O O O Hf Hf O O Hf O Hf O O Hf O Hf O Hf O O Hf O Hf O Hf Hf O Hf O O O O O Sc Sc O O O O O O Sc Sc O Sc O Ta Sc O O Ta O", "tags": "1110001101110111100011001101110100101100111100011110000000010000010000011221121111111212211212212211222212111121112221121222222221121121221211221111111111111111111111", "positions_angstrom": [[9.736, 4.533, 14.644], [3.89, 1.262, 12.045], [5.452, 1.716, 12.054], [8.991, 2.382, 6.433], [5.299, 9.043, 7.332], [9.316, 6.219, 5.347], [1.171, 2.911, 15.595], [6.082, 3.086, 12.642], [4.609, 7.704, 7.915], [0.378, 4.674, 10.565], [4.865, 3.717, 15.604], [1.94, 9.938, 10.066], [9.418, 9.768, 7.694], [10.247, 3.273, 11.094], [5.697, 4.268, 11.627], [1.26, 8.342, 12.113], [4.427, 5.04, 9.584], [3.86, 3.095, 8.22], [1.38, 1.75, 6.792], [6.755, 5.609, 5.339], [10.649, 4.616, 17.469], [4.628, 7.789, 9.51], [10.026, 8.776, 5.346], [5.055, 3.831, 6.08], [5.842, 8.5, 14.702], [6.197, 2.934, 9.402], [8.08, 2.36, 7.787], [5.855, 4.398, 10.032], [0.301, 7.049, 12.657], [9.33, 7.658, 12.496], [10.437, 7.407, 7.544], [8.208, 1.544, 10.334], [5.292, 5.45, 6.013], [2.692, 6.386, 6.364], [2.597, 0.779, 9.462], [8.342, 5.941, 8.972], [7.046, 5.449, 9.788], [9.735, 5.466, 9.679], [0.071, 2.704, 6.705], [8.96, 0.892, 5.728], [1.82, 4.412, 9.767], [10.218, 2.976, 14.894], [0.671, 5.714, 11.819], [0.727, 9.421, 10.98], [9.948, 10.167, 6.196], [8.339, 5.241, 7.532], [8.464, 3.611, 5.514], [7.283, 1.762, 9.044], [0.042, 0.272, 11.539], [0.56, 6.851, 14.286], [5.362, 3.488, 14.048], [4.161, 2.634, 6.698], [5.199, 0.071, 7.847], [8.218, 5.172, 5.913], [0.951, 0.298, 6.194], [2.693, 2.35, 6.026], [10.4, 7.28, 5.914], [2.547, 5.174, 7.457], [3.906, 0.121, 8.825], [10.255, 8.633, 9.97], [8.208, 7.57, 8.813], [5.4, 6.366, 7.38], [3.919, 6.022, 5.33], [6.625, 0.3, 8.554], [1.715, 1.569, 8.355], [3.091, 1.699, 10.704], [4.995, 1.237, 6.721], [9.597, 8.398, 8.544], [3.162, 4.442, 8.785], [3.12, 7.67, 7.258], [1.366, 6.71, 5.512], [5.907, 7.329, 13.502], [8.243, 0.375, 12.806], [2.093, 9.92, 23.5], [2.094, 6.422, 23.505], [9.353, 8.745, 15.12], [4.55, 4.57, 19.296], [2.092, 2.92, 23.501], [5.806, 9.694, 16.458], [8.088, 5.728, 16.262], [4.814, 1.408, 19.353], [1.214, 1.472, 17.828], [2.688, 8.01, 18.834], [1.3, 6.974, 16.863], [7.215, 8.536, 17.576], [4.498, 4.672, 21.491], [3.722, 2.752, 16.224], [9.748, 4.678, 21.49], [3.244, 8.171, 23.076], [5.596, 5.176, 17.77], [4.853, 7.958, 17.391], [9.752, 8.17, 21.492], [6.666, 8.187, 12.296], [3.24, 1.171, 23.073], [7.019, 1.173, 21.688], [10.126, 5.957, 16.105], [0.658, 9.92, 21.971], [5.909, 6.422, 21.975], [4.503, 8.191, 19.439], [0.698, 8.03, 18.792], [9.745, 1.177, 21.488], [1.773, 4.672, 21.686], [9.784, 9.924, 23.439], [9.782, 2.925, 23.441], [0.433, 6.316, 19.801], [9.786, 6.422, 23.447], [3.452, 2.749, 18.994], [0.347, 9.417, 17.137], [10.353, 1.212, 19.159], [7.134, 6.438, 17.875], [7.023, 4.674, 21.685], [5.832, 0.932, 17.673], [8.775, 2.779, 18.641], [8.821, 0.342, 18.074], [4.494, 1.172, 21.491], [7.345, 6.422, 23.504], [4.535, 9.923, 23.449], [3.145, 1.81, 13.333], [3.396, 6.578, 16.792], [8.49, 1.173, 23.073], [0.578, 3.031, 19.862], [4.535, 6.42, 23.444], [8.494, 8.171, 23.075], [1.778, 8.172, 21.685], [3.241, 4.67, 23.075], [7.342, 2.924, 23.502], [7.025, 8.171, 21.687], [5.905, 2.923, 21.975], [7.344, 9.921, 23.502], [7.681, 1.929, 17.176], [0.514, 9.848, 19.802], [5.906, 9.921, 21.976], [5.492, 6.507, 19.836], [5.332, 9.931, 19.795], [0.655, 2.922, 21.972], [4.28, 10.526, 15.433], [8.492, 4.673, 23.074], [1.769, 1.171, 21.684], [9.778, 4.586, 19.346], [0.657, 6.423, 21.975], [5.879, 2.959, 19.819], [3.676, 9.217, 14.044], [4.5, 8.178, 21.494], [4.532, 2.922, 23.443], [7.556, 10.509, 15.94], [6.404, 3.358, 16.202], [2.953, 5.156, 18.227], [1.923, 3.294, 17.617], [2.562, 1.446, 15.104], [3.006, 7.851, 15.264], [4.202, 5.217, 15.605], [8.093, 5.575, 19.253], [4.387, 7.493, 12.868], [1.9, 10.083, 14.45], [6.653, 6.011, 13.936], [1.034, 8.573, 15.388], [7.588, 4.394, 14.702], [4.038, 10.101, 12.134], [8.263, 9.046, 13.331], [10.29, 2.12, 13.556], [9.309, 1.687, 11.937], [4.991, 8.535, 11.187], [8.933, 2.486, 15.773], [9.408, 7.45, 17.661], [8.917, 9.278, 16.896], [7.681, 3.077, 12.949]]}, "run_times": ["melt and quench of 2 cells with the learned potential PET-MAD, 64 runs (166 atoms): 2,144 to 5,477 s each on 4 vCPUs (AMD EPYC, Intel Xeon).", "r²SCAN relaxation, 127 runs (166 atoms): 121 to 1,001 s each on 16 vCPUs (AMD EPYC, Intel Xeon).", "HSE06 single point, 4 runs (166 atoms): 422 to 528 s each on 16 vCPUs (AMD EPYC)."]}